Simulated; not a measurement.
{"formula": "LuNbO4", "space_group": "C2/c", "property": "orbital make-up of the electronic states", "method": {"name": "r²SCAN, with Löwdin's projections of the states", "program": "our DFT code", "known_error": "In our tests on 61 crystals, our DFT code and VASP agreed within 0.05 eV on a centre and 1 point on a share nine times in ten, but another choice of orbitals often changes a share by 10 to 60% of itself, and typically moves a centre by 0.1 eV, or by 0.3 for an early metal's d and 0.7 for a metal's p."}, "notes": ["Our DFT code projects the states on free atoms' orbitals, made orthogonal by Löwdin's method, and our own script averages over energy, so counts and shares are approximate.", "A shell's centre is the mean energy of the middle 80% of its filled states, over all its element's atoms, and its marks are the means around their 10% and 90% points. Its count includes its share of the bonds, so a formally empty shell has one too.", "What a shell has below the lowest energy that is counted, as in the 2s bands of N, O and F, is left out, so its count can be short.", "Energies are from the valence-band top, and states are counted down to −12 eV. A shell may have gaps between its marks, so its centre is a mean and needn't be a level. Weight in a distant band can pull a mark far out, and the centre too.", "The shares of the highest filled and the lowest empty state are means over any states that are degenerate with them. Those within 0.3 eV can differ, since a flatter band nearby can outweigh that state.", "The rest of the states lies in shells that aren't named, such as most elements' outer s, or in no orbital, as between the atoms. Most metals' empty p shells aren't projected on, so their neighbours' counts and shares take in part of that weight.", "The d shell of Lu is wide enough to take in part of the neighbours' states, so its weight in the filled states can be too high.", "r²SCAN puts Lu's filled 4f levels too high, so their centre is too shallow, and their share of the highest filled states can be too high.", "These states are calculated without spin–orbit coupling, which would split Lu 4f.", "The remaining notes are on the crystal's structure and ground state.", "In a wide-gap oxide of Ti, V, Nb, Ta, Mo or W, the gap in r²SCAN is typically 0 to 15% below the measured edge of absorption, by our tests."], "values": {"filled_shells": {"Lu 5d": {"electrons_per_atom": 1.1, "centre_eV": -3.05, "lower_mark_eV": -4.5, "upper_mark_eV": -1.0}, "Lu 4f": {"electrons_per_atom": 14.0, "centre_eV": -1.63, "lower_mark_eV": -2.1, "upper_mark_eV": -1.2}, "Nb 4d": {"electrons_per_atom": 2.5, "centre_eV": -3.56, "lower_mark_eV": -4.6, "upper_mark_eV": -1.6}, "O 2p": {"electrons_per_atom": 4.9, "centre_eV": -2.27, "lower_mark_eV": -4.3, "upper_mark_eV": -0.5}}, "shares_within_0.3_eV_of_the_valence_band_top_percent": {"O 2p": 90, "Lu 4f": 6, "Lu 5d": 1, "Nb 4d": 1, "the rest": 2}, "shares_within_0.3_eV_of_the_conduction_band_bottom_percent": {"Nb 4d": 71, "O 2p": 18, "Lu 5d": 6, "the rest": 5}, "shares_of_the_highest_filled_state_percent": {"O 2p": 94, "Lu 4f": 4, "Lu 5d": 1, "the rest": 2}, "shares_of_the_lowest_empty_state_percent": {"Nb 4d": 73, "O 2p": 14, "Lu 5d": 11, "the rest": 2}}, "structure": {"cell": {"a": 7.015, "b": 10.833, "c": 5.054, "beta": 132.18}, "sites": [["Lu", "4e", 0, 0.1282, 0.25], ["Nb", "4e", 0, 0.6098, 0.25], ["O", "8f", 0.1652, 0.2881, 0.6631], ["O", "8f", 0.2498, 0.0324, 0.7931]], "relaxed_in": "r²SCAN", "starting_structure": "a calculated one from the Materials Project"}, "ground_state": {"method": "r²SCAN", "program": "our DFT code", "energy_above_hull_meV_per_atom": 0, "magnetic_order": "none"}, "run_times": {"this_property": ["Our DFT code, r²SCAN single point with density of states (12 atoms, 6×6×6 k-mesh, 12×12×12 k-mesh for the density of states): 33 s on 16 vCPUs (Intel Xeon)."]}}